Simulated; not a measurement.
{"formula": "ScGa", "space_group": "Cmmm", "property": "relaxed structure and formation energy", "method": {"name": "r²SCAN", "program": "dft", "known_error": "On alloys and other crystals with few anions or none in our tests, it missed measured formation enthalpies by 0.05 eV per atom and volumes by 1.5% on average. Its competing phases and elements may have used any of our builds. Put on one zero, their energies agreed within 0.13 meV per atom in nine of ten, but about one magnetic run in fifty ended in another state."}, "notes": ["A learned potential took the relaxation's first steps, and DFT finished it. No distortion of lower symmetry was looked for, except any that an order of spins or orbitals brings, so the crystal may be unstable against one.", "The hull is built from a list of measured and predicted phases of these elements, in the same method. Most of those were relaxed by a learned potential and then loosely by DFT, which in a few left the potential's cell as it was.", "In our tests the cohesive energies of 22 transition metals missed by 0.4 eV per atom on average, and a compound carries its elements' errors in proportion.", "The states at the Fermi level are averaged over about 0.1 eV.", "The formation energy is relative to hcp Sc (ferromagnetic in r²SCAN, unlike the real metal; the moments lower that metal by about 40 meV per Sc atom) and α-Ga."], "caution": "Some of these results are doubtful; see the notes after them.", "structure": {"cell": {"a": 6.327, "b": 7.729, "c": 3.044}, "sites": [["Sc", "4i", 0, 0.2246, 0], ["Ga", "4h", 0.2892, 0, 0.5]], "relaxed_in": "r²SCAN", "before_relaxation": {"source": "a calculated one from the Alexandria database", "space_group": "Cmmm", "cell": {"a": 6.385, "b": 7.544, "c": 3.132}, "sites": [["Sc", "4i", 0, 0.2278, 0], ["Ga", "4h", 0.2832, 0, 0.5]]}}, "values": {"formation_energy_eV_per_atom": -0.647, "energy_above_hull_meV_per_atom": 36, "cohesive_energy_eV_per_atom": 4.08, "band_gap_eV": 0.0, "states_at_fermi_level_per_eV_per_atom": 0.44, "unenhanced_sommerfeld_coefficient_mJ_per_K2_per_mol_of_atoms": 1.03, "density_g_per_cm3": 5.12, "volume_Å3_per_atom": 18.61, "magnetic_order": "antiferromagnetic", "kind_of_order_is_decided_in_this_method": true, "net_moment_μB_per_formula_unit": 0.0, "dimensions_of_bonding": 3, "is_polar": false, "nearest_neighbours_Å": {"Ga–Ga": 2.67, "Sc–Ga": 2.94}, "neighbours": {"Sc": "8 Ga (4 at 2.94 and 4 at 2.95 Å) and 5 Sc (2 at 3.04, 2 at 3.19 and 1 at 3.47 Å)", "Ga": "3 Ga (1 at 2.67 and 2 at 3.04 Å) and 8 Sc (4 at 2.94 and 4 at 2.95 Å)"}, "lowest_mixture_of_other_formulas": [{"formula": "Sc11Ga10", "space_group": "I4/mmm", "share_of_atoms": 0.84, "formation_energy_eV_per_atom": -0.647, "structure_is_from": "the Materials Project"}, {"formula": "Sc3Ga5", "space_group": "Pnma", "share_of_atoms": 0.16, "formation_energy_eV_per_atom": -0.655, "structure_is_from": "the Materials Project"}], "energy_above_that_mixture_meV_per_atom": 1}, "measured": ["Measured on ScGa (Cmcm): volume 19.98 Å³/atom (diffraction)."], "notes_on_the_results": {"notes": ["The crystal lies 36 meV per atom above another structure of this formula, a measured one (COD 2310243) in space group Cmcm. That structure has a formation energy of −0.683 eV per atom and 19.9 Å³ per atom, and is listed with 4 atoms in its primitive cell. On its own mesh of k-points, that structure's gap is zero in r²SCAN.", "DFT often gives a metal weak moments that the real one lacks, so this one's may not be real."]}, "run_times": {"relaxation_and_ground_state": ["The learned potential PET-MAD, first guess at the structure, which DFT may not use (4 atoms): 9 s on 4 vCPUs (AMD EPYC).", "r²SCAN single point, 12 runs: from 7 s (4 atoms, 600 k-points, light settings) to 17 s (8 atoms, 300 k-points, spin-polarised, light settings) on 4 vCPUs (AMD EPYC), summing to 2.6 min.", "r²SCAN single point, 5 runs (8 atoms, spin-polarised): from 7 s (330 k-points, light settings) to 18 s (1,440 k-points) on 16 vCPUs (AMD EPYC), summing to 51 s.", "r²SCAN relaxation, 4 runs (spin-polarised): from 11 s (4 atoms, 504 k-points, 5 steps) to 33 s (4 atoms, 2,904 k-points, 6 steps) on 16 vCPUs (AMD EPYC), summing to 1.7 min.", "r²SCAN single point with band energies (8 atoms, 1,440 k-points, bands at 260 k-points, spin-polarised): 20 s on 16 vCPUs (AMD EPYC).", "Together these used 57 vCPU-minutes."]}}